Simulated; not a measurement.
{"material": "amorphous SiO₂/largely crystalline HfO₂ with an oxide layer of 75% Al and 25% Lu", "family": "dipole layers between amorphous silica and largely crystalline hafnia", "design": {"dopant": "Al", "codopant": "Lu", "share": 25}, "added_cations_1e14_per_cm2": {"Al": 5.44, "Lu": 1.81}, "method": "Learned potentials made this structure. NEP89 quenched the two films, and PET-MAD relaxed them, and then, with every mass set to 25 u, melted the middle of the stack at 5000 K, held it at 3200 K for 4.5 ps, cooled it to 1400 K in 9 ps and then to 100 K, and relaxed it. r²SCAN at 500 eV (PAW, Γ point, dipole correction) then relaxed it for up to 12 steps, towards 0.12 eV/Å. Atoms tagged 0 stayed where the potentials put them, and those tagged 2 moved as one body. The undoped stacks' and crystalline oxides' values were calculated beforehand in the DFT code, with the same PAW files. A threshold shift is the vacuum step of a blank, which is the same stack with a layer of HfO₂, less this stack's.", "check_against_measurements": "This method missed its check: for six elements, differences between mean shifts were 0.32 V off, where 0.25 was allowed and predicting no change gives 0.44. That supports a large change's direction, and not its size. The other quantities are unchecked. Measured with Al alone, in other stacks: +40 mV for each 10¹⁴/cm² (Suarez-Segovia et al., IEEE Electron Device Letters), and +0.12 V for 0.56 nm of its oxide (Zheng et al., IEEE Transactions on Electron Devices, 2022). No measured shift was compared for Lu.", "limits": "There is no silicon channel, gate metal or fixed charge, and the layer was put at the interface by hand. The potentials have no explicit long-range electrostatics. PET-MAD's energies favour large dipoles more than r²SCAN's do, so it probably exaggerates differences between layers. The slab's free faces can set its gap. The melt's height is fixed by an assumed volume for each oxide, which the added thickness mostly repeats.", "note": "This is one small glass. Its step scatters from glass to glass by 0.6 to 1.2 V, depending on the layer, so only the mean of many is a prediction. A state's shares are as the DFT code divides it among the atoms, and another division would give other shares.", "zero_of_the_shifts": "The blank only adds HfO₂ to HfO₂, which should shift nothing, yet its vacuum step lies 0.26 ± 0.05 V from that of the stack with no layer, for an unknown cause. So the zero of these shifts is unsure by about that much, and those from the blank were mostly more negative than the measured ones. This layer's mean shift is negative from the blank and positive from the stack with no layer, so the calculation doesn't show which way it moves a threshold.", "threshold_shift_of_all_cells_V": {"mean": -0.041, "standard_error": 0.077, "cells": 127, "mean_from_the_stack_with_no_layer": 0.223}, "r2SCAN": {"vacuum_step_hafnia_less_silica_eV": -1.833, "slab_gap_eV": 4.044, "highest_filled_state_shares": {"O": 0.94, "Si": 0.0, "Hf": 0.02, "Al": 0.04, "Lu": 0.0}, "lowest_empty_state_shares": {"O": 0.4, "Si": 0.0, "Hf": 0.6, "Al": 0.0, "Lu": 0.0}, "threshold_shift_V": 0.241, "largest_force_left_eV_per_angstrom": 0.599, "dopants": {"Al": {"effective_coordination_number": 4.06, "oxygen_bond_angstrom": 1.772, "share_of_its_oxygens_on_Si": 0.26, "share_of_its_oxygens_on_Hf": 0.58}, "Lu": {"effective_coordination_number": 5.0, "oxygen_bond_angstrom": 2.192, "share_of_its_oxygens_on_Si": 0.57, "share_of_its_oxygens_on_Hf": 0.14}}, "Si_O_Si_bridges": 44, "oxygens_on_one_Si": 8, "O_O_bonds": 0}, "structure_from_the_learned_potentials": {"cell_angstrom": [10.5, 10.5, 29.0], "elements": "O O O Si O Si O Si O O O Si Si O Si O Si O O Si O O O Si Si O O O Si Si O Si O Si O Si O Si O Si O O Si O Si O O O O Si O O O O O O O O O O Si O Si O Si O O O O O Si O O O O O Hf O Hf Hf Hf Hf O O O O Hf O O Hf O O Hf O O Hf O O Hf O O O Hf O O O O Hf O Hf Hf O O O Hf O Hf O Hf O Hf O O Hf O O O O O O O O O O Hf Hf O Hf O Hf O O Hf O O Al O O Al O O O Al O Al Al O Lu O Al O O O Lu", "tags": "00010110010111000001011011011100011010101001101101001010110000110101000111112111221121212222221222112111212122122211121211122221211211212212211211111111111111111111", "positions_angstrom": [[5.747, 2.725, 7.823], [1.735, 3.892, 5.854], [0.318, 4.396, 8.001], [6.388, 2.948, 9.309], [6.294, 5.914, 7.683], [4.636, 3.829, 11.745], [1.095, 4.077, 10.549], [0.259, 4.372, 6.374], [9.318, 0.576, 5.593], [7.054, 5.564, 12.916], [5.131, 6.697, 5.587], [9.7, 7.487, 10.775], [0.61, 5.148, 9.438], [0.384, 3.078, 12.857], [8.843, 1.992, 6.253], [10.344, 5.91, 5.97], [7.461, 5.685, 8.785], [9.013, 8.357, 6.233], [1.593, 8.544, 7.957], [7.018, 8.825, 10.83], [6.5, 4.325, 5.632], [5.854, 9.076, 9.718], [9.776, 1.802, 14.882], [5.953, 2.95, 6.234], [1.784, 7.886, 9.426], [6.308, 7.868, 11.953], [3.918, 0.04, 8.82], [9.876, 5.941, 10.179], [1.938, 5.529, 14.59], [4.357, 8.991, 9.138], [9.634, 3.344, 5.763], [9.035, 6.769, 6.435], [1.346, 0.962, 8.625], [1.61, 3.843, 12.076], [5.55, 3.331, 12.954], [6.416, 5.857, 6.054], [0.53, 8.309, 10.335], [2.049, 9.017, 6.474], [7.18, 1.723, 9.99], [10.226, 0.905, 8.656], [6.892, 6.183, 10.214], [4.352, 7.884, 7.926], [3.193, 3.701, 6.582], [1.772, 6.27, 9.225], [6.215, 6.252, 11.708], [0.735, 9.336, 5.617], [3.171, 8.405, 10.1], [4.773, 5.489, 11.673], [9.304, 1.963, 7.822], [8.26, 1.058, 11.0], [8.743, 6.346, 8.007], [9.842, 10.011, 7.929], [1.858, 5.146, 13.009], [4.4, 3.028, 5.669], [8.39, 8.238, 10.162], [3.531, 5.275, 7.064], [5.166, 3.336, 10.283], [3.111, 3.247, 11.912], [7.236, 1.981, 5.918], [2.794, 10.474, 6.582], [9.833, 9.723, 6.329], [7.792, 6.409, 5.479], [9.459, 2.594, 13.531], [8.615, 1.848, 12.365], [3.943, 6.858, 6.69], [9.664, 0.894, 10.177], [7.516, 4.09, 9.102], [9.576, 7.373, 12.35], [2.828, 7.73, 5.876], [3.059, 2.506, 7.705], [2.815, 0.906, 7.934], [7.525, 10.203, 11.498], [4.191, 10.323, 18.56], [4.117, 2.662, 17.556], [2.296, 5.573, 19.302], [0.4, 5.475, 17.688], [0.508, 5.616, 23.09], [4.067, 5.41, 17.359], [9.288, 4.222, 18.176], [0.604, 1.671, 19.353], [2.259, 8.28, 21.986], [7.507, 5.617, 23.09], [0.45, 2.971, 17.816], [0.415, 8.268, 17.88], [7.508, 6.869, 21.507], [9.257, 9.854, 16.419], [9.257, 8.28, 21.988], [5.737, 2.378, 19.858], [7.505, 4.145, 21.703], [5.754, 3.029, 21.992], [0.506, 9.395, 21.703], [9.256, 4.469, 23.518], [7.508, 0.364, 23.096], [7.505, 1.618, 21.515], [7.706, 5.519, 17.536], [0.507, 0.364, 23.097], [5.762, 9.717, 23.518], [2.257, 4.467, 23.52], [2.178, 4.249, 17.64], [2.324, 2.921, 19.73], [7.51, 9.398, 21.699], [5.781, 7.898, 19.841], [7.423, 6.624, 19.402], [7.556, 3.002, 17.887], [5.752, 1.661, 23.469], [7.49, 7.966, 17.773], [2.255, 6.909, 23.458], [0.52, 6.735, 19.346], [5.757, 6.912, 23.46], [4.006, 5.616, 23.088], [5.888, 4.252, 17.168], [4.004, 4.143, 21.7], [9.255, 9.716, 23.521], [9.259, 1.659, 23.469], [2.341, 9.334, 18.262], [9.216, 8.034, 19.857], [5.696, 9.279, 17.645], [2.254, 1.657, 23.471], [8.958, 9.341, 18.296], [5.754, 4.471, 23.514], [3.901, 1.628, 19.357], [5.828, 5.316, 19.281], [7.142, 10.338, 18.715], [2.255, 3.026, 21.995], [0.507, 6.868, 21.505], [4.007, 6.869, 21.505], [2.26, 9.714, 23.516], [6.405, 5.328, 15.492], [9.259, 6.91, 23.462], [9.495, 0.484, 19.251], [2.077, 0.371, 19.582], [0.507, 1.616, 21.513], [2.12, 8.083, 19.87], [3.912, 7.865, 18.014], [9.255, 3.029, 21.994], [4.153, 6.45, 19.401], [4.004, 1.618, 21.513], [5.76, 8.28, 21.986], [9.244, 5.542, 19.654], [4.009, 0.364, 23.096], [4.012, 9.396, 21.702], [9.285, 2.9, 19.851], [7.588, 1.662, 19.387], [0.507, 4.144, 21.703], [3.4, 1.114, 15.093], [3.904, 7.266, 16.241], [1.291, 0.4, 17.009], [8.582, 7.248, 15.287], [6.591, 4.093, 14.128], [3.152, 6.528, 14.884], [2.039, 4.316, 15.686], [0.491, 6.254, 14.807], [2.34, 10.368, 15.47], [2.804, 8.838, 16.206], [10.399, 0.507, 15.768], [4.768, 1.65, 15.962], [5.85, 2.99, 15.575], [9.072, 5.961, 13.704], [0.82, 9.905, 14.698], [7.163, 6.833, 16.202], [5.688, 0.235, 16.422], [8.472, 3.822, 14.034], [5.608, 7.765, 16.159], [0.042, 8.116, 15.651]]}, "structure_after_r2SCAN": {"cell_angstrom": [10.5, 10.5, 29.0], "elements": "O O O Si O Si O Si O O O Si Si O Si O Si O O Si O O O Si Si O O O Si Si O Si O Si O Si O Si O Si O O Si O Si O O O O Si O O O O O O O O O O Si O Si O Si O O O O O Si O O O O O Hf O Hf Hf Hf Hf O O O O Hf O O Hf O O Hf O O Hf O O Hf O O O Hf O O O O Hf O Hf Hf O O O Hf O Hf O Hf O Hf O O Hf O O O O O O O O O O Hf Hf O Hf O Hf O O Hf O O Al O O Al O O O Al O Al Al O Lu O Al O O O Lu", "tags": "00010110010111000001011011011100011010101001101101001010110000110101000111112111221121212222221222112111212122122211121211122221211211212212211211111111111111111111", "positions_angstrom": [[5.747, 2.725, 7.823], [1.735, 3.892, 5.854], [0.318, 4.396, 8.001], [6.376, 2.956, 9.295], [6.294, 5.914, 7.683], [4.643, 3.818, 11.672], [1.112, 4.013, 10.414], [0.259, 4.372, 6.374], [9.318, 0.576, 5.593], [7.252, 5.437, 12.647], [5.131, 6.697, 5.587], [9.803, 7.597, 10.83], [0.605, 5.171, 9.419], [0.293, 3.326, 12.744], [8.843, 1.992, 6.253], [10.344, 5.91, 5.97], [7.461, 5.685, 8.785], [9.013, 8.357, 6.233], [1.593, 8.544, 7.957], [7.005, 8.81, 10.866], [6.5, 4.325, 5.632], [5.881, 9.063, 9.716], [9.959, 1.845, 14.768], [5.953, 2.95, 6.234], [1.825, 7.906, 9.413], [6.303, 7.832, 11.975], [3.918, 0.04, 8.82], [9.942, 5.985, 10.335], [2.1, 5.55, 14.322], [4.382, 8.996, 9.129], [9.634, 3.344, 5.763], [9.035, 6.769, 6.435], [1.346, 0.962, 8.625], [1.637, 3.883, 11.936], [5.625, 3.261, 12.78], [6.416, 5.857, 6.054], [0.579, 8.402, 10.294], [2.049, 9.017, 6.474], [7.153, 1.738, 10.003], [10.226, 0.905, 8.656], [6.863, 6.264, 10.146], [4.352, 7.884, 7.926], [3.193, 3.701, 6.582], [1.759, 6.293, 9.223], [6.254, 6.225, 11.656], [0.735, 9.336, 5.617], [3.21, 8.395, 10.103], [4.804, 5.48, 11.68], [9.304, 1.963, 7.822], [8.235, 1.04, 10.977], [8.743, 6.346, 8.007], [9.842, 10.011, 7.929], [1.88, 5.28, 12.703], [4.4, 3.028, 5.669], [8.429, 8.238, 10.282], [3.531, 5.275, 7.064], [5.11, 3.379, 10.182], [3.115, 3.239, 11.868], [7.236, 1.981, 5.918], [2.794, 10.474, 6.582], [9.833, 9.723, 6.329], [7.792, 6.409, 5.479], [9.487, 2.584, 13.458], [8.65, 1.812, 12.329], [3.943, 6.858, 6.69], [9.639, 0.862, 10.165], [7.516, 4.09, 9.102], [9.859, 7.58, 12.43], [2.828, 7.73, 5.876], [3.059, 2.506, 7.705], [2.815, 0.906, 7.934], [7.487, 10.207, 11.508], [4.434, 10.056, 18.206], [4.052, 2.322, 17.054], [2.494, 5.453, 18.908], [0.666, 5.328, 17.254], [0.744, 5.519, 22.56], [4.339, 4.93, 17.267], [9.556, 4.121, 17.7], [0.837, 1.546, 18.842], [2.495, 8.184, 21.455], [7.743, 5.52, 22.56], [0.679, 2.835, 17.332], [0.667, 8.172, 17.291], [7.744, 6.772, 20.976], [9.444, 9.719, 15.79], [9.493, 8.183, 21.458], [5.964, 2.264, 19.261], [7.741, 4.048, 21.172], [5.99, 2.932, 21.462], [0.742, 9.298, 21.172], [9.492, 4.372, 22.987], [7.744, 0.268, 22.566], [7.741, 1.521, 20.984], [7.955, 5.4, 17.056], [0.743, 0.267, 22.566], [5.998, 9.62, 22.987], [2.493, 4.37, 22.989], [2.446, 4.079, 17.276], [2.554, 2.776, 19.256], [7.746, 9.301, 21.169], [5.994, 7.823, 19.269], [7.687, 6.549, 18.895], [7.864, 2.864, 17.404], [5.988, 1.564, 22.938], [7.741, 7.843, 17.216], [2.491, 6.812, 22.927], [0.776, 6.644, 18.807], [5.993, 6.815, 22.93], [4.242, 5.52, 22.558], [6.202, 4.146, 16.894], [4.24, 4.046, 21.17], [9.491, 9.619, 22.99], [9.494, 1.562, 22.938], [2.553, 9.213, 17.678], [9.461, 7.96, 19.326], [5.952, 9.221, 17.177], [2.49, 1.56, 22.94], [9.262, 9.18, 17.698], [5.99, 4.374, 22.984], [4.114, 1.417, 18.847], [6.151, 5.247, 18.91], [7.435, 10.189, 18.199], [2.491, 2.929, 21.465], [0.743, 6.771, 20.974], [4.243, 6.772, 20.974], [2.495, 9.618, 22.985], [6.367, 5.313, 15.205], [9.495, 6.813, 22.932], [9.746, 0.377, 18.586], [2.286, 0.215, 19.033], [0.743, 1.52, 20.983], [2.405, 7.971, 19.318], [4.055, 7.612, 17.323], [9.491, 2.932, 21.464], [4.36, 6.329, 18.859], [4.24, 1.521, 20.982], [5.996, 8.184, 21.456], [9.486, 5.45, 19.174], [4.245, 0.267, 22.565], [4.248, 9.3, 21.171], [9.528, 2.772, 19.357], [7.844, 1.52, 18.86], [0.743, 4.047, 21.172], [3.634, 1.21, 14.451], [4.165, 7.589, 15.51], [1.525, 0.332, 16.515], [8.674, 6.985, 14.693], [6.662, 4.048, 13.934], [3.306, 6.586, 14.484], [2.343, 4.286, 15.284], [0.634, 6.188, 14.599], [2.56, 10.509, 14.894], [3.236, 9.089, 15.626], [10.633, 0.439, 15.389], [4.896, 1.615, 15.523], [6.054, 2.914, 15.304], [9.395, 5.63, 13.246], [1.044, 10.053, 14.124], [7.314, 6.757, 15.708], [5.83, 0.235, 16.043], [8.493, 3.761, 13.995], [5.887, 7.873, 15.541], [-0.046, 8.18, 14.578]]}, "run_times": ["melt and quench of 2 cells with the learned potential PET-MAD, 64 runs (164 atoms): 2,126 to 6,002 s each on 4 vCPUs (AMD EPYC, Intel Xeon).", "r²SCAN relaxation, 128 runs (164 atoms): 113 to 1,000 s each on 16 vCPUs (AMD EPYC, Intel Xeon).", "HSE06 single point, 4 runs (164 atoms): 379 to 558 s each on 16 vCPUs (AMD EPYC)."]}